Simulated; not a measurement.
{"formula": "Co5Ni7", "space_group": "Cmmm", "property": "magnetic moments under pressure", "method": {"name": "r²SCAN, from cells of slightly less and more volume with the shape and atoms relaxed, at 0 K", "program": "dft", "known_error": "In our tests of r²SCAN on three strongly magnetic metals, the net moment's fall with pressure was within 12% of the measured one in two of them, but three times too small in YFe₂, and in 29 crystals whose d ln m/d ln V was 1 or more, another meta-GGA found no magnetic order in half, and typically differed by a factor of two in the rest."}, "notes": ["The remaining notes are on the crystal's structure and ground state.", "r²SCAN puts the magnetic metals Cr, Fe and Co too low in energy beside many of their compounds, so one that has been made can seem unstable, most of all where that element is among its competing phases.", "r²SCAN can give a metal moments that are too large, or that the real one lacks, and can choose the wrong order."], "structure": {"cell": {"a": 4.905, "b": 14.744, "c": 3.514}, "sites": [["Co", "2a", 0, 0, 0], ["Co", "4f", 0.25, 0.25, 0.5], ["Co", "4i", 0, 0.1672, 0], ["Ni", "2b", 0.5, 0, 0], ["Ni", "4i", 0, 0.3329, 0], ["Ni", "8q", 0.2485, 0.0831, 0.5]], "relaxed_in": "r²SCAN", "starting_structure": "a calculated one from the Alexandria database"}, "values": {"log_moment_slope_with_log_volume": 0.51, "hydrostatic_bulk_modulus_GPa": 222}, "ground_state": {"method": "r²SCAN", "program": "dft", "energy_above_hull_meV_per_atom": 19, "magnetic_order": "ferromagnetic"}, "notes_on_the_results": {"notes": ["With 2% less and more volume (steps of 0.02 in ln V), and the shape and atoms relaxed, in the same magnetic order, the pressure changes by +4.64 and −4.23 GPa, which is a bulk modulus of 222 GPa. Each 1% of volume changes a by 0.31%, b by 0.32% and c by 0.37%.", "The integral of the spin density's size, which is 1.41 μB per atom, changes by −1.07% when squeezed and by +0.97% when stretched, so d ln m/d ln V is 0.51. The net moment changes by −0.118 and +0.103 μB per formula unit."]}, "run_times": {"this_property": ["r²SCAN relaxation in a fixed cell, 8 runs (12 atoms, 672 k-points, spin-polarised): from 23 s (1 step) to 51 s (3 steps) on 16 vCPUs (AMD EPYC), summing to 5.0 min."]}}